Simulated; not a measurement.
{"formula": "BaSb2B4O12", "space_group": "C2/c", "property": "Mössbauer parameters", "of": {"nucleus": "121Sb"}, "method": {"name": "r²SCAN", "program": "dft", "known_error": "In our tests its isomer shifts missed 16 measured ones by 0.5 mm/s on average, and its quadrupole couplings missed 83 measured ones of various elements, three of them Sb's, by 10% in the median."}, "notes": ["The parameters are for atoms at rest. Velocities are for the γ ray of 37.13 keV. The coupling is eQVzz, for the ground level's tabulated quadrupole moment Q of −543 mb (Stone, IAEA, INDC(NDS)-0833, 2021). A site's number counts its element's sites in the structure's order.", "The isomer shift is against InSb, from the density at the nucleus by a straight line that is fitted to the measured shifts of 16 sites. In our tests that line put InSb itself at +0.47 mm/s, and not at zero. How well it ranks similar crystals hasn't been tested.", "Spin–orbit coupling is left out, which can move the gradients at and beside Sb. In our tests it moved some heavy elements' by next to nothing, and Bi's in Bi₂Se₃ by over half.", "The remaining notes are on the crystal's structure and ground state.", "The gap in r²SCAN is typically 20 to 30% too narrow, by our tests."], "structure": {"cell": {"a": 6.982, "b": 11.857, "c": 11.108, "beta": 102.64}, "sites": [["Ba", "4e", 0, 0.5339, 0.25], ["Sb", "4c", 0.25, 0.25, 0], ["Sb", "4e", 0, 0.1924, 0.25], ["B", "8f", 0.1175, 0.0273, 0.8915], ["B", "8f", 0.1482, 0.1719, 0.6203], ["O", "8f", 0.0279, 0.2617, 0.5872], ["O", "8f", 0.0768, 0.0621, 0.6232], ["O", "8f", 0.1531, 0.3186, 0.3423], ["O", "8f", 0.1627, 0.0768, 0.3543], ["O", "8f", 0.1939, 0.1824, 0.1486], ["O", "8f", 0.2255, 0.4049, 0.0624]], "relaxed_in": "r²SCAN", "starting_structure": "a measured one from the Crystallography Open Database"}, "values": {"sites": {"Sb1": {"isomer_shift_mm_per_s": 8.84, "quadrupole_coupling_mm_per_s": -2.96, "Vzz_1e21_V_per_m2": 6.75, "asymmetry": 0.1, "Vzz_axis": "at 89° to its shortest bond (to O)"}, "Sb2": {"isomer_shift_mm_per_s": 9.02, "quadrupole_coupling_mm_per_s": 2.94, "Vzz_1e21_V_per_m2": -6.71, "asymmetry": 0.47, "Vzz_axis": "towards a neighbouring O"}}, "mean_isomer_shift_mm_per_s": 8.93}, "ground_state": {"method": "r²SCAN", "program": "dft", "energy_above_hull_meV_per_atom": 0, "magnetic_order": "none"}, "notes_on_the_results": {"notes": ["By Löwdin's projections, Sb1's valence shell holds 0.95 s and 1.71 p electrons, of which the p orbital along the axis of Vzz holds 0.55 electrons, and the two across it 0.58 each on average; Sb2's valence shell holds 0.94 s and 1.70 p electrons, of which the p orbital along the axis of Vzz holds 0.57 electrons, and the two across it 0.56 each on average. These counts move charge from anions to cations, so they compare only between sites with like neighbours, and to about 0.03 electron. In our tests an imbalance of under 0.2 electron followed the gradient poorly. In a few test crystals an s electron was worth about −19 mm/s of shift, and a p electron +1."]}, "run_times": {"this_property": ["r²SCAN single point with electric field gradients (38 atoms, 96 k-points): 16 s on 16 vCPUs (AMD EPYC).", "r²SCAN single point (38 atoms, 96 k-points): 26 s on 16 vCPUs (Intel Xeon).", "Together these used 11 vCPU-minutes."]}}